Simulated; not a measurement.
{"formula": "Mn3FeSe6", "space_group": "R3", "property": "orbital make-up of the electronic states", "method": {"name": "r²SCAN, with Löwdin's projections of the states", "program": "our DFT code", "known_error": "In our tests on 61 crystals, our DFT code and VASP agreed within 0.05 eV on a centre and 1 point on a share nine times in ten, but another choice of orbitals often changes a share by 10 to 60% of itself, and typically moves a centre by 0.1 eV, or by 0.3 for an early metal's d and 0.7 for a metal's p."}, "notes": ["Our DFT code projects the states on free atoms' orbitals, made orthogonal by Löwdin's method, and our own script averages over energy, so counts and shares are approximate.", "A shell's centre is the mean energy of the middle 80% of its filled states, over all its element's atoms, and its marks are the means around their 10% and 90% points. Its count includes its share of the bonds, so a formally empty shell has one too.", "Energies are from the Fermi level, and states are counted down to −12 eV, or −17 for Se 4p. A shell may have gaps between its marks, so its centre is a mean and needn't be a level. Weight in a distant band can pull a mark far out, and the centre too.", "Densities of states are of both spins, and are converged to about 5%, except beside narrow peaks and in dips. Those at the Fermi level are averaged over about 0.1 eV, so beside a steep edge they take in its tail.", "The rest of the states lies in shells that aren't named, such as most elements' outer s, or in no orbital, as between the atoms. Most metals' empty p shells aren't projected on, so their neighbours' counts and shares take in part of that weight.", "These states are calculated without spin–orbit coupling, which would split Se 4p.", "The remaining notes are on the crystal's structure and ground state.", "Without a U, r²SCAN can turn an insulating sulfide or selenide with moments into a metal, as r²SCAN did GaV₄S₈ in our tests, though most such metals had no gap in HSE06 either.", "r²SCAN can give a metal moments that are too large, or that the real one lacks, and can choose the wrong order."], "caution": "The crystal's structure or ground state is in some doubt; see the notes after the results.", "structure": {"cell": {"a": 6.434, "c": 17.24}, "sites": [["Mn", "3a", 0, 0, 0], ["Mn", "3a", 0, 0, 0.187], ["Mn", "3a", 0, 0, 0.4999], ["Fe", "3a", 0, 0, 0.6879], ["Se", "9b", 0.018, 0.3534, 0.7588], ["Se", "9b", 0.0189, 0.6647, 0.2598]], "relaxed_in": "r²SCAN", "starting_structure": "a calculated one from the Alexandria database"}, "values": {"filled_shells": {"Mn 3d": {"electrons_per_atom": 5.3, "centre_eV": -3.43, "lower_mark_eV": -4.8, "upper_mark_eV": -1.6}, "Fe 3d": {"electrons_per_atom": 6.2, "centre_eV": -3.99, "lower_mark_eV": -5.3, "upper_mark_eV": -1.0}, "Se 4p": {"electrons_per_atom": 4.7, "centre_eV": -3.11, "lower_mark_eV": -5.4, "upper_mark_eV": -0.8}}, "states_at_the_fermi_level_per_eV_per_atom": 0.34, "mean_states_per_eV_per_atom_in_ranges_from_the_fermi_level": {"−1.5 to 0 eV": 0.58, "−0.3 to 0 eV": 0.34, "0 to 0.3 eV": 0.31, "0 to 1.5 eV": 0.53}, "shares_at_the_fermi_level_percent": {"Se 4p": 57, "Mn 3d": 19, "Fe 3d": 19, "the rest": 5}, "states_at_the_fermi_level_per_eV_per_atom_of_its_element": {"Mn 3d": 0.21, "Fe 3d": 0.63, "Se 4p": 0.32}}, "ground_state": {"method": "r²SCAN", "program": "our DFT code", "energy_above_hull_meV_per_atom": 68, "magnetic_order": "ferrimagnetic"}, "notes_on_the_results": {"notes": ["Within 1.5 eV of the Fermi level the density of states, per eV and atom and averaged over about 0.1 eV, is highest (1.03) at +1.35 eV. Within 1.5 eV of the Fermi level it is lowest (0.30) at +0.20 eV.", "The remaining notes are on the crystal's structure and ground state.", "The Mn and Fe ions lie on a symmetry axis and, by a rough count from the net moment, may have their d level partly filled, and no run started from a Jahn–Teller distortion that alternates from ion to ion. So r²SCAN could have missed a gap that needs such a distortion, or an order of the orbitals or charges."]}, "run_times": {"this_property": ["Our DFT code, r²SCAN single point with density of states (10 atoms, 7×7×7 k-mesh, 13×13×13 k-mesh for the density of states, spin-polarised): 2.2 min on 16 vCPUs (AMD EPYC)."]}}